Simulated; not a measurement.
{"property": "XPS core-level shifts at a defect", "host": "β-Ga₂O₃", "formula": "Ga2O3", "space_group": "C2/m", "defect": "Hf on a site of Ga next to Zn on a site of Ga", "symbol": "Hf_Ga–Zn_Ga(0)", "charge": 0, "series": ["Core-level shifts of Hf in β-Ga₂O₃", "Core-level shifts of Zn in β-Ga₂O₃", "Core-level shifts of the host's atoms around a guest on a site of Ga next to Zn on a site of Ga in β-Ga₂O₃"], "method": "Every value is calculated by DFT, and not measured, in the plane-wave PAW program VASP 6.6.1. The cell has 170 sites, on a lattice from r²SCAN in our DFT code, with one mean-value k-point, a cutoff of 410 eV, a finer grid for the density than usual and the PAW files Ga_d_GW, Hf_sv_GW, O and Zn. The start is the lowest state of this charge in an earlier search of many sites, shapes and spins, in r²SCAN and HSE06. Its relaxation is in the meta-GGA r²SCAN, as a closed shell. That state's bonds, charges and core levels are used to choose at most three atoms, within 5.5 Å of the defect. On that structure, r²SCAN, the screened hybrid HSE06 and the GGA PBEsol give each one's binding energy as the difference of two total energies (ΔSCF), without and with a whole core hole. Its electron leaves the cell, the valence electrons relax, and the atoms and the other core electrons are held. The hole has no spin, and there is no spin–orbit coupling. Such an energy holds a constant of the PAW file, so only its shift is given, from a reference in the same supercell. Our own code aligns each cell with the perfect one by its far atoms' core levels, and takes out the potential of a charged defect's images, as Kumagai and Oba's point charges (Phys. Rev. B 89, 195205) in the crystal's calculated static permittivity. Bader charges are from critic2, with the smooth valence density summed in the whole density's basins, so they can differ from all-electron ones. The warm-ups start from neutral atoms' density, which in a charged cell draws a harmless warning from VASP's mixer (BRMIX).", "definitions": "A positive shift is to a higher binding energy. It's that between two peaks of one sample, with one Fermi level, in the limit of few defects. A defect that moves the Fermi level also moves all the peaks together, which isn't counted. A charged defect's own potential is counted, with no screening by free carriers or by a nearby defect of the other sign. The initial-state part is from the Kohn–Sham core level in the ground state, and the screening part is the rest, which is negative where the electrons screen the hole better than at the reference. The final state is the one that an SCF with a closed shell reached, and there are no satellites, widths or intensities. Few atoms lie beside a dilute defect, so a shift doesn't show that its peak could be seen. A small v is a vacancy.", "lab_check": "This method missed its lab check, whose mark was a mean miss of 25%. On 36 shifts of a host's atom with one or two known bonds changed, r²SCAN's mean miss was 0.63 eV, or 56% of the measured shifts' mean size (59% in HSE06 and 52% in PBEsol). Of the 34 that were measured at 0.3 eV or more, it gave 33 the right sign and 1 almost no shift, but it gave the smaller shift of Si–H in silicon the wrong sign. All are lines of O, C, Si, Ge or As, so no metal's line was checked, and none was measured at a lone defect in a bulk crystal. They are of the same bond at a surface, at an interface or in a film, where its strain, screening and charge differ. Our shift was too large in 13 of the 14 where our defect was charged (mostly O–H), and too small in 15 of the 22 where it was neutral. On 6 shifts between two forms of a guest, mostly in heavily doped or implanted samples, r²SCAN's mean miss was 2.55 eV (89%), with every sign right. Most of that miss is from two shifts in SiO₂ between forms of opposite charge, which it made about 2.5 times too large.", "known_error": "In our tests in r²SCAN, a cell about twice as large moved 35 shifts at 16 charged defects by a mean 0.02 eV (1.5% of their mean size) and at most 0.08, and 12 shifts at 6 neutral ones by a mean 0.04 eV (6%) and at most 0.15, at a deep defect in silicon. A cutoff of 600 eV with harder PAW files for the light elements moved 20 shifts by a mean 0.01 eV (0.7%). Like atoms' core levels in the perfect cells differ by up to 0.04 eV, and mostly by under 0.01, so a shift of under 0.1 eV means little. Searching 61 defects again, with three times the random moves, found a lower state at 7 of their 183 stable charges (4%).", "notes": ["In our tests on a few gas molecules, this PAW file for Hf, with its frozen core, made Hf 4f shifts from the HfO₂ molecule's line about 0.3 eV (19%) larger than all-electron ΔSCF's in PySCF."], "lines": [{"line": "Hf 4f", "atom": "Hf1", "which": "the defect's own Hf", "neighbours_in_r²SCAN": "6 O at 1.97 to 2.19 Å", "Bader_charge_in_r²SCAN_e": 2.64, "against": "the line of Hf_Ga(+1) in the same crystal", "shift_eV": {"r²SCAN": -0.56, "HSE06": -0.57, "PBEsol": -0.54}, "agreement_between_methods": "The three methods agree on the sign. They span 0.03 eV, or 5% of their mean size.", "parts_in_r²SCAN_eV": {"initial_state": -0.56, "screening": 0.0}, "alignment_and_images_included_in_r²SCAN_eV": -0.34, "reference_sites_in_r²SCAN": [{"neighbours": "6 O at 2.01 to 2.15 Å", "Bader_charge_e": 2.65}]}, {"line": "Zn 2p", "atom": "Zn2", "which": "the defect's own Zn", "neighbours_in_r²SCAN": "6 O at 1.99 to 2.29 Å", "Bader_charge_in_r²SCAN_e": 1.38, "against": "the line of Zn_Ga(-1) in the same crystal", "shift_eV": {"r²SCAN": 0.58, "HSE06": 0.58, "PBEsol": 0.56}, "agreement_between_methods": "The three methods agree on the sign. They span 0.02 eV, or 3% of their mean size.", "parts_in_r²SCAN_eV": {"initial_state": 0.61, "screening": -0.03}, "alignment_and_images_included_in_r²SCAN_eV": 0.37, "reference_sites_in_r²SCAN": [{"neighbours": "6 O at 2.00 to 2.21 Å", "Bader_charge_e": 1.38}]}, {"line": "O 1s", "atom": "O3", "which": "the O whose bonds the defect changes most, or one of several such, which is on or near a site of its own, 2.0 Å from the nearest part of the defect", "neighbours_in_r²SCAN": "1 Ga at 1.83 Å, 1 Hf at 1.97 Å and 1 Zn at 2.09 Å", "Bader_charge_in_r²SCAN_e": -1.29, "against": "the line of O on the same kind of site in the perfect crystal", "shift_eV": {"r²SCAN": -0.04, "HSE06": -0.05, "PBEsol": -0.05}, "shift_from_the_mean_line_of_all_its_sites_eV": {"r²SCAN": -0.27, "HSE06": -0.28, "PBEsol": -0.27}, "agreement_between_methods": "The three methods agree that it's within 0.1 eV of zero. They span 0.01 eV.", "parts_in_r²SCAN_eV": {"initial_state": 0.0, "screening": -0.04}, "alignment_and_images_included_in_r²SCAN_eV": 0.03, "reference_sites_in_r²SCAN": [{"share": 0.33, "neighbours": "4 Ga at 1.87 to 2.08 Å", "Bader_charge_e": -1.31, "shift_from_the_mean_eV": 0.1}, {"share": 0.33, "neighbours": "3 Ga at 1.84 to 1.94 Å", "Bader_charge_e": -1.3, "shift_from_the_mean_eV": 0.12}, {"is_this_atom's": true, "share": 0.33, "neighbours": "3 Ga at 1.84 to 1.94 Å", "Bader_charge_e": -1.3, "shift_from_the_mean_eV": -0.22}]}], "structure_in_r²SCAN": {"shape": "One Hf lies on a 6-fold site of Ga, with 6 O at 1.97 to 2.19 Å. One Zn lies on a 6-fold site of Ga, with 6 O at 1.99 to 2.29 Å. Those two atoms are 3.08 Å apart. The site of Ga that holds Hf is of kind 2 of 2, which has 6 O at 1.94 to 2.07 Å in the perfect crystal. The site of Ga that holds Zn is of kind 2 of 2, which has 6 O at 1.94 to 2.07 Å in the perfect crystal.", "largest_force_eV_per_Å": 0.02, "triplet_above_the_closed_shell_at_this_structure_and_k_point_eV": 3.6, "nearest_and_most_shifted_atoms": {"columns": "atom, x, y and z (Å from the defect's middle), Bader charge (e), and initial-state shift (eV; Ga 2p, Hf 4f, O 1s and Zn 2p) from its own site in the perfect crystal, or for one of the defect's own atoms from its reference", "rows": ["Hf1 -0.007 1.542 -0.001 +2.64 -0.56", "Zn2 0.007 -1.542 0.001 +1.38 +0.61", "O3 0.432 0.079 -1.244 -1.29 +0.00", "O4 0.443 -3.097 -1.161 -1.29 -0.48", "O5 -1.958 -1.431 -0.314 -1.29 -0.37", "O6 -2.013 1.585 -0.321 -1.31 +0.29", "O7 0.345 3.190 -1.161 -1.31 +0.24", "O8 -0.139 0.149 1.546 -1.32 -0.20", "O9 1.943 -1.434 0.798 -1.30 -0.29", "O10 1.974 1.620 0.734 -1.34 +0.00", "O11 -0.140 -3.073 1.486 -1.30 -0.37", "O12 -0.155 3.160 1.470 -1.34 +0.06", "Ga13 0.016 -4.504 0.053 +2.00 -0.25", "Ga14 1.724 -2.977 2.135 +2.00 -0.15", "Ga15 -0.005 4.693 0.059 +2.00 +0.16", "Ga16 1.756 0.027 2.180 +2.00 -0.02"]}, "references": {"Hf_Ga(+1)": "One Hf lies on a 6-fold site of Ga, with 6 O at 2.01 to 2.15 Å. The site of Ga that holds Hf is of kind 2 of 2, which has 6 O at 1.94 to 2.07 Å in the perfect crystal.", "Zn_Ga(-1)": "One Zn lies on a 6-fold site of Ga, with 6 O at 2.00 to 2.21 Å. The site of Ga that holds Zn is of kind 2 of 2, which has 6 O at 1.94 to 2.07 Å in the perfect crystal."}, "primitive_cell_Å": ["0.0000 3.0398 0.0000", "-1.3888 0.0000 5.6410", "6.1283 -1.5199 0.0022"], "supercell_matrix": [[-2, -2, -1], [-4, 1, 0], [1, -1, -2]], "nearest_image_Å": 12.6}, "run_times": ["r²SCAN relaxation in VASP, with core levels and a triplet's single point, 3 runs (170 atoms): 1,561 to 1,948 s each on 16 vCPUs (AMD EPYC, Intel Xeon).", "r²SCAN relaxation of the perfect cell in VASP, with core levels (170 atoms): 1,010 s on 16 vCPUs (AMD EPYC).", "r²SCAN single point in VASP, and its Bader charges in critic2, 4 runs (170 atoms): 614 to 979 s each on 16 vCPUs (AMD EPYC, Intel Xeon).", "r²SCAN single points without a core hole and with each, in VASP, from a semilocal warm-up, 4 runs (170 atoms): 1,127 to 1,983 s each on 16 vCPUs (AMD EPYC).", "HSE06 single point without a core hole, in VASP, from a semilocal warm-up, 4 runs (170 atoms): 2,408 to 3,829 s each on 16 vCPUs (AMD EPYC).", "HSE06 single point with a core hole, in VASP, from a semilocal warm-up, 8 runs (170 atoms): 2,647 to 8,439 s each on 16 vCPUs (AMD EPYC, Intel Xeon).", "PBEsol single points without a core hole and with each, in VASP, from a semilocal warm-up, 4 runs (170 atoms): 723 to 1,593 s each on 16 vCPUs (AMD EPYC).", "PBEsol single point without a core hole, in VASP, from a semilocal warm-up (170 atoms): 371 s on 16 vCPUs (AMD EPYC)."]}